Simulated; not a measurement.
{"formula": "TaPd2", "space_group": "Immm", "property": "shifts of the vibrations at Γ with pressure", "method": {"name": "harmonic modes at Γ, from force constants by perturbation theory in r²SCAN, in cells with 2% less and more volume, with the shape and atoms relaxed", "program": "The DFT code, with our own scripts for the modes and their slopes", "known_error": "In our only test on a metal, Sb, the slope was nearly twice the measured one, while in 14 insulators without moments, half of 62 measured slopes, all under 10 cm⁻¹ per GPa, were met within 0.4."}, "notes": ["A Grüneisen parameter is −d ln ν/d ln V, and a slope is that times the frequency over the bulk modulus, both at zero pressure and 0 K.", "In our tests, two codes' Grüneisen parameters differed by up to 0.15 for lines above 170 cm⁻¹, and mostly by up to 0.4 for those from 90 to 150, and none under 90 was compared. For a line near 90 cm⁻¹ that pressure softens fast, they were −5.9 and −4.4.", "The k-points can move a metal's low modes far: in our tests a denser mesh raised one by half in one metal, and made a large imaginary one real in another.", "The values leave out spin–orbit coupling."], "caution": "Some of these results are doubtful; see the notes after them.", "values": {"highest_mode_slope_cm-1_per_GPa": 1.8, "highest_mode_gruneisen_parameter": 1.94, "least_gruneisen_parameter_of_modes_from_50_cm-1": 1.8, "modes": [{"frequency_cm-1": 120, "symmetry": "B3u", "allowed_in": "infrared", "gruneisen_parameter": 2.0, "slope_cm-1_per_GPa": 1.1, "kinetic_energy_and_motion": "Ta 54%, Pd 46%"}, {"frequency_cm-1": 144, "symmetry": "B2g", "allowed_in": "Raman", "gruneisen_parameter": 1.8, "slope_cm-1_per_GPa": 1.2, "kinetic_energy_and_motion": "Pd 100%"}, {"frequency_cm-1": 156, "symmetry": "B2u", "allowed_in": "infrared", "gruneisen_parameter": 2.7, "slope_cm-1_per_GPa": 1.9, "kinetic_energy_and_motion": "Ta 54%, Pd 46%"}, {"frequency_cm-1": 159, "symmetry": "B1u", "allowed_in": "infrared", "gruneisen_parameter": 2.6, "slope_cm-1_per_GPa": 1.9, "kinetic_energy_and_motion": "Ta 54%, Pd 46%"}, {"frequency_cm-1": 184, "symmetry": "B3g", "allowed_in": "Raman", "gruneisen_parameter": 2.83, "slope_cm-1_per_GPa": 2.4, "kinetic_energy_and_motion": "Pd 100%"}, {"frequency_cm-1": 206, "symmetry": "Ag", "allowed_in": "Raman", "gruneisen_parameter": 1.94, "slope_cm-1_per_GPa": 1.8, "kinetic_energy_and_motion": "Pd 100%"}], "bulk_modulus_GPa": 221, "percent_change_of_axes_for_1_percent_of_volume": {"a": 0.5, "b": 0.13, "c": 0.37}}, "structure": {"cell": {"a": 2.881, "b": 3.83, "c": 8.447}, "sites": [["Ta", "2a", 0, 0, 0], ["Pd", "4i", 0, 0, 0.335]], "relaxed_in": "r²SCAN", "starting_structure": "a measured one from the Crystallography Open Database"}, "ground_state": {"method": "r²SCAN", "program": "dft", "energy_above_hull_meV_per_atom": 0, "magnetic_order": "none"}, "notes_on_the_results": {"notes": ["If it's really a metal, free electrons largely hide the infrared lines.", "A separate calculation of its harmonic spectrum, by frozen waves, found no imaginary mode at its own wavevectors.", "The remaining notes are on the crystal's structure and ground state.", "Learned potentials relaxed some other structures of this formula and put them higher, and DFT didn't calculate them, so one may still be lower."]}, "run_times": {"this_property": ["r²SCAN relaxation in a fixed cell, 8 runs (3 atoms, 4,608 k-points): from 6 s (1 step) to 30 s (3 steps) on 16 vCPUs, summing to 2.2 min.", "r²SCAN DFPT Γ-point phonons with their ground state, 3 runs (3 atoms, 4,608 k-points): 2.7 to 3.0 min each on 16 vCPUs (AMD EPYC), summing to 8.4 min.", "Together these used 2.8 vCPU-hours."]}}